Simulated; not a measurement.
{"formula": "Ca2Ir2O7", "space_group": "Fd-3m", "property": "surface energy and work function", "of": {"face": "(1 0 0)", "terminations": ["2 O (out of 5 O), with O at 0.54 Å beneath it as cut", "3 O (out of 5 O), with O at 0.54 Å beneath it as cut"]}, "method": {"name": "r²SCAN on a slab", "program": "dft", "known_error": "In our r²SCAN tests on four faces of Fe and Ni, work functions were 0.25 to 1.0 eV too low, and Fe's mean surface energy matched measurement; other magnets' are untested."}, "notes": ["The slab was started in the crystal's magnetic order, and no other was tried at the face.", "The surface stress is rough: in our test on one face of a metal, it went from 0.8 to 1.9 N/m with the mesh and the thickness.", "The cut shares one plane's atoms unevenly between the two sides, and a face that ends in a whole plane can have very different values.", "The cut breaks 19.3 Ca–O (2.21 to 2.56 Å) and 7.7 Ir–O (1.95 Å) bonds per nm², for the two new faces together.", "The slab's two sides differ, so its energy and stress are their means, and any pair of numbers is in the order of the terminations.", "The slab is bare and stoichiometric. A learned potential (PET-OMat) chose its cut and starting positions, from which r²SCAN relaxed it, with its middle held. A reconstruction may have been missed, and no other thickness was tried.", "The values leave out spin–orbit coupling.", "The remaining notes are on the crystal's structure and ground state.", "Without a U, r²SCAN can turn an insulating oxide or halide with moments into a metal.", "r²SCAN can give a metal moments that are too large, or that the real one lacks, and can choose the wrong order."], "caution": "The crystal's structure or ground state is in some doubt; see the notes after the results.", "values": {"mean_surface_energy_J_per_m2": 1.87, "work_function_eV": [4.82, 6.24], "mean_tensile_surface_stress_averaged_over_directions_N_per_m": 0.0, "outer_atoms_move_out_from_slab_middle_A": [{"O": -0.1}, {"O": {"least": -0.17, "greatest": 0.0}}]}, "structure": {"origin_choice": 2, "cell": {"a": 10.189}, "sites": [["Ca", "16c", 0, 0, 0], ["Ir", "16d", 0.5, 0.5, 0.5], ["O", "8a", 0.125, 0.125, 0.125], ["O", "48f", 0.4279, 0.125, 0.125]], "relaxed_in": "r²SCAN", "starting_structure": "a calculated one from the Alexandria database", "slab": {"atoms": 44, "thickness_A": 10.2, "surface_cell": {"a": 7.21, "b": 7.2, "gamma": 90.0}}}, "ground_state": {"method": "r²SCAN", "program": "dft", "energy_above_hull_meV_per_atom": 0, "magnetic_order": "ferromagnetic"}, "notes_on_the_results": {"notes": ["The remaining notes are on the crystal's structure and ground state.", "The moments vanish in a run with spin–orbit coupling, so the magnetic order that is given may exist only without it."]}, "run_times": {"this_property": ["The learned potential PET-OMat, first guess at the structure, which DFT may not use (22 atoms): 8 s on 4 vCPUs (Intel Xeon).", "The learned potential PET-OMat, screening and relaxations of candidate slabs, 4 runs: from 94 s (at most 96 atoms, 1 face) to 2.7 min (at most 96 atoms, 4 faces) on 16 vCPUs, summing to 9.1 min.", "r²SCAN relaxation in a fixed cell (44 atoms, 25 k-points, spin-polarised, cell with vacuum, 6 steps): 7 s on one H100 GPU.", "r²SCAN relaxation in a fixed cell, 5 runs (spin-polarised, cell with vacuum): from 2.6 min (44 atoms, 25 k-points, 6 steps) to 9.8 min (44 atoms, 25 k-points, 12 steps) on 16 vCPUs (Intel Xeon), summing to 30 min.", "r²SCAN single point, 2 runs (spin-polarised): 4.0 min (44 atoms, 64 k-points, cell with vacuum) and 4.3 min (22 atoms, 768 k-points) on 4 vCPUs.", "r²SCAN single point, 7 runs (spin-polarised): from 3.2 min (44 atoms, 64 k-points, cell with vacuum) to 11 min (66 atoms, 48 k-points, cell with vacuum) on 16 vCPUs (Intel Xeon), summing to 47 min.", "Together these used 23 vCPU-hours and 7 s of an H100.", "These runs were for 6 cuts of its faces together."]}}